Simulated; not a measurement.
{"formula": "BaNiPuS4", "space_group": "P-1", "property": "band gap", "method": {"name": "HSE06, without phonons or spin–orbit coupling", "program": "dft", "known_error": "We have no test on such magnets, and in our tests on four magnetic dioxides of actinides HSE06 missed the measured gap by 0.3 eV on average."}, "notes": ["Whether the gap is direct is judged in the zone of the magnetic cell, which is twice as large as the crystal's primitive cell and folds its bands.", "HSE06 can open a false gap in a magnetic chalcogenide, pnictide or intermetallic compound of V, Cr, Fe, Co or Ni that is really a metal, or make a real gap far too wide: in one of our tests three times the measured one.", "Spin–orbit coupling, which is left out, splits a partly filled f shell, and may change this gap markedly.", "The remaining notes are on the crystal's structure and ground state.", "A partly filled 5f shell has several states in r²SCAN, and a calculation can end in one that is up to 0.1 eV per atom above the lowest, with another gap and another ranking of the magnetic orders. An order of the 5f electrons can distort a crystal far more here than it really does: in our tests it strained a cubic one by 3.5%.", "r²SCAN puts the filled 5f levels of plutonium too high and the empty ones too low, so the real gap may be much wider than r²SCAN's.", "r²SCAN can choose the wrong magnetic order, or give one to a crystal that really has none."], "caution": "The crystal's structure or ground state is in some doubt; see the notes after the results.", "values": {"band_gap_eV": 0.76, "gap_type": "direct", "least_direct_gap_eV": 0.76, "band_gap_with_spin_orbit_eV": null}, "structure": {"cell": {"a": 6.336, "b": 6.504, "c": 8.485, "alpha": 71.5, "beta": 89.16, "gamma": 85.39}, "sites": [["Ba", "2i", 0.25, 0.244, 0.0646], ["Ni", "2i", 0.2369, 0.7343, 0.6805], ["Pu", "2i", 0.2948, 0.2573, 0.5608], ["S", "2i", 0.0005, 0.5003, 0.2978], ["S", "2i", 0.2464, 0.9313, 0.8498], ["S", "2i", 0.2721, 0.935, 0.4199], ["S", "2i", 0.4891, 0.517, 0.2713]], "relaxed_in": "r²SCAN", "starting_structure": "a calculated one from the Alexandria database"}, "ground_state": {"method": "r²SCAN", "program": "dft", "energy_above_hull_meV_per_atom": 62, "band_gap_eV": 0.32, "band_gap_with_spin_orbit_eV": 0.38, "magnetic_order": "antiferromagnetic"}, "notes_on_the_results": {"notes": ["HSE06 with spin–orbit coupling isn't set up here for magnets. The change that the coupling makes in r²SCAN would leave a gap of 0.82 eV, but what it does to this partly filled shell there needn't hold in HSE06.", "The remaining notes are on the crystal's structure and ground state.", "The crystal's relaxation began in space group P2_1/m with 14 atoms in the primitive cell, and didn't keep that symmetry.", "The ground state's moments on plutonium are the spins alone, without the orbital moments that spin–orbit coupling brings. The real moments on plutonium, and their order, may be quite different, or they may vanish.", "The ground state's band edges weren't searched for again with spin–orbit coupling, so its gap with that may be too wide."]}, "run_times": {"this_property": ["HSE06 single point with band energies, 2 runs (28 atoms, 18 k-points, bands at 7 k-points, spin-polarised): 1.9 to 3.4 h each on 32 vCPUs (Intel Xeon).", "PBEsol+U single point, 2 runs (28 atoms, 6 k-points, spin-polarised): 1.9 to 4.1 min each on 4 vCPUs (Intel Xeon).", "PBEsol+U search for the lowest filling of the orbitals (28 atoms, 6 k-points, spin-polarised, light settings): 17 min on 4 vCPUs (Intel Xeon).", "Together these used 169 vCPU-hours."]}}